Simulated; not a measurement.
{"formula": "SrCa2ZnSe4", "space_group": "Cmcm", "property": "phonon spectrum", "method": {"name": "harmonic phonons by finite displacements in r²SCAN+rVV10", "program": "Our DFT code for the forces and phonopy 4.13 for the interpolation, with our own scripts for the force constants and sums", "known_error": "In our tests of r²SCAN, 11 of 136 crystals with a measured structure had an imaginary mode, and in 7 crystals whose lowest mode was at 20i to 73i cm⁻¹, VASP's lay within 9 cm⁻¹ of it."}, "notes": ["The force constants are from frozen waves at 6 distinct wavevectors, on a superlattice that is at least 8 Å across.", "The LO–TO splitting is from Born charges and ε∞ found by perturbation theory in our DFT code with r²SCAN.", "The optical frequencies at Γ are without the shift of the longitudinal modes.", "The zone's boundary is listed only where a wave doubles the cell.", "The dispersion's lines are in the reciprocal axes of the conventional cell, and run from Γ up to the wave that doubles the primitive cell. A point with * is interpolated, which is least sure for the lowest branches, and can make a real mode imaginary. At ζ = 0 the longitudinal modes have their shift for that direction. On a superlattice under 10 Å across, a low mode with * can be off by half or more, as one was in our test of HfVGe.", "A negative frequency is an imaginary one.", "Wavevectors q are in the reciprocal axes of the conventional cell. After ≡ comes the shortest equivalent one.", "The remaining notes are on the crystal's structure and ground state.", "The gap in r²SCAN+rVV10 is typically 20 to 30% too narrow, by our tests."], "caution": "Some of these results are doubtful; see the notes after them.", "values": {"has_imaginary_modes": true, "most_imaginary_frequency_cm-1": -41, "most_imaginary_at": "Γ", "highest_frequency_cm-1": 267, "optical_frequencies_at_gamma_cm-1": [-41, 49, 50, 54, 58, 60, 68, 86, 91, 92, 94, 94, 96, 96, 102, 110, 116, 117, 118, 121, 123, 127, 138, 138, 148, 155, 172, 173, 173, 175, 175, 181, 182, 188, 198, 206, 206, 207, 221, 224, 230, 230, 235, 244, 258], "highest_longitudinal_frequency_at_gamma_cm-1": 267, "frequencies_at_zone_boundary_cm-1": {"q = (1, 0, 0) ≡ (0, 1, 0)": [-37, 32, 35, 56, 58, 59, 67, 68, 70, 70, 73, 74, 85, 86, 89, 93, 98, 99, 106, 111, 112, 113, 116, 125, 131, 143, 145, 151, 164, 167, 170, 171, 174, 175, 176, 180, 185, 204, 205, 208, 208, 210, 228, 241, 244, 250, 255, 261], "q = (1/2, 1/2, 0)": [-33, 31, 52, 66, 76, 80, 80, 81, 90, 91, 101, 103, 106, 106, 109, 115, 115, 116, 118, 120, 121, 125, 129, 133, 143, 145, 146, 154, 158, 162, 170, 173, 177, 178, 184, 186, 198, 198, 208, 208, 214, 214, 223, 224, 226, 230, 239, 241], "q = (1, 0, 1/2) ≡ (0, 1, 1/2)": [-24, -24, 56, 56, 59, 59, 65, 65, 70, 70, 78, 78, 80, 80, 89, 89, 102, 102, 108, 108, 112, 112, 122, 122, 129, 129, 154, 154, 163, 163, 171, 171, 174, 174, 179, 179, 193, 193, 208, 208, 209, 209, 237, 237, 248, 248, 255, 255], "q = (1/2, 1/2, 1/2)": [-17, -17, 62, 62, 77, 77, 84, 84, 89, 89, 101, 101, 106, 106, 113, 113, 115, 115, 116, 116, 123, 123, 133, 133, 145, 145, 150, 150, 161, 161, 170, 170, 173, 173, 192, 192, 194, 194, 211, 211, 215, 215, 222, 222, 228, 228, 239, 239], "q = (0, 0, 1/2)": [-5, -5, 28, 28, 43, 43, 47, 47, 75, 75, 85, 85, 91, 91, 95, 95, 103, 103, 107, 107, 120, 120, 123, 123, 133, 133, 146, 146, 165, 165, 173, 173, 175, 175, 180, 180, 197, 197, 206, 206, 222, 222, 231, 231, 238, 238, 258, 258]}, "dispersion_cm-1": {"(ζ, 0, 0)": {"ζ = 0": [-41, 0, 0, 0, 49, 50, 54, 58, 60, 68, 87, 91, 92, 94, 95, 96, 96, 102, 110, 116, 117, 118, 121, 127, 131, 138, 138, 148, 155, 172, 173, 175, 175, 181, 182, 183, 188, 198, 206, 207, 221, 224, 230, 230, 235, 244, 258, 261], "ζ = 1/2*": [-33, 31, 52, 66, 78, 81, 82, 83, 84, 88, 102, 105, 105, 109, 111, 111, 112, 117, 118, 122, 124, 124, 129, 132, 143, 144, 145, 152, 159, 162, 172, 173, 174, 179, 185, 186, 194, 201, 208, 208, 215, 215, 223, 225, 227, 229, 237, 241], "ζ = 1": [-37, 32, 35, 56, 58, 59, 67, 68, 70, 70, 73, 74, 85, 86, 89, 93, 98, 99, 106, 111, 112, 113, 116, 125, 131, 143, 145, 151, 164, 167, 170, 171, 174, 175, 176, 180, 185, 204, 205, 208, 208, 210, 228, 241, 244, 250, 255, 261]}, "(0, ζ, 0)": {"ζ = 0": [-41, 0, 0, 0, 50, 52, 54, 58, 60, 68, 86, 91, 92, 94, 95, 96, 96, 102, 110, 116, 117, 118, 123, 127, 127, 138, 138, 155, 156, 173, 173, 175, 175, 178, 182, 182, 188, 198, 206, 206, 207, 224, 230, 230, 235, 244, 257, 267], "ζ = 1/2*": [-34, 21, 35, 41, 42, 50, 56, 62, 63, 75, 77, 84, 90, 90, 90, 96, 97, 104, 110, 111, 115, 117, 123, 124, 129, 140, 142, 154, 157, 172, 173, 173, 173, 175, 177, 185, 186, 200, 206, 207, 208, 214, 229, 240, 243, 249, 250, 265], "ζ = 1": [-37, 32, 35, 56, 58, 59, 67, 68, 70, 70, 73, 74, 85, 86, 89, 93, 98, 99, 106, 111, 112, 113, 116, 125, 131, 143, 145, 151, 164, 167, 170, 171, 174, 175, 176, 180, 185, 204, 205, 208, 208, 210, 228, 241, 244, 250, 255, 261]}, "(0, 0, ζ)": {"ζ = 0": [-24, 0, 0, 0, 49, 50, 54, 58, 60, 75, 86, 91, 92, 94, 95, 96, 96, 102, 110, 116, 117, 118, 121, 123, 127, 138, 146, 148, 155, 172, 173, 173, 175, 175, 181, 187, 188, 198, 206, 206, 221, 224, 230, 230, 235, 244, 257, 258], "ζ = 1/4*": [-20, 8, 14, 24, 41, 46, 50, 58, 66, 78, 82, 91, 91, 92, 95, 95, 98, 104, 108, 112, 118, 121, 122, 122, 129, 137, 145, 147, 158, 172, 173, 173, 175, 175, 176, 185, 193, 198, 206, 206, 221, 224, 230, 231, 236, 242, 257, 258], "ζ = 1/2": [-5, -5, 28, 28, 43, 43, 47, 47, 75, 75, 85, 85, 91, 91, 95, 95, 103, 103, 107, 107, 120, 120, 123, 123, 133, 133, 146, 146, 165, 165, 173, 173, 175, 175, 180, 180, 197, 197, 206, 206, 222, 222, 231, 231, 238, 238, 258, 258]}}, "density_of_states": {"bin_width_cm-1": 20, "percent_of_modes": [1, 2, 4, 8, 11, 15, 10, 7, 10, 7, 10, 8, 4, 0], "percent_imaginary": 2.5}, "mean_frequency_cm-1": null, "zero_point_energy_meV_per_atom": null, "vibrational_entropy_J_per_K_mol_atoms": null, "isochoric_heat_capacity_J_per_K_mol_atoms": null}, "structure": {"cell": {"a": 4.128, "b": 13.874, "c": 14.477}, "sites": [["Sr", "4c", 0, 0.1176, 0.25], ["Ca", "8f", 0, 0.3697, 0.0544], ["Zn", "4c", 0, 0.8434, 0.25], ["Se", "4a", 0, 0, 0], ["Se", "4c", 0, 0.445, 0.25], ["Se", "8f", 0, 0.2695, 0.6224]], "relaxed_in": "r²SCAN+rVV10", "starting_structure": "a calculated one from the Alexandria database"}, "ground_state": {"method": "r²SCAN+rVV10", "program": "our DFT code", "energy_above_hull_meV_per_atom": 68, "magnetic_order": "none"}, "notes_on_the_results": {"notes": ["There are imaginary modes at 6 of the 6 wavevectors that were calculated. The lowest calculated mode is 41i cm⁻¹ at Γ. It has 64% of its kinetic energy on Se and 32% on Sr. Se moves furthest. So the crystal would distort at 0 K, unless zero-point motion prevents it. Heat can make such a structure stable, which harmonic phonons can't show.", "The sums over the modes don't count as values, since they need every mode to be real. With every imaginary mode, which is 2.5% of all, taken as a real one of the same size, the sums over the zone give a mean frequency of 140 cm⁻¹, a zero-point energy of 26.1 meV per atom, and at 298 K an entropy of 38.4 and a heat capacity of 23.9 J/(K·mol of atoms)."]}, "run_times": {"this_property": ["Our DFT code, r²SCAN+rVV10 single point, 71 runs: from 14 s (16 atoms, 64 k-points) to 66 s (32 atoms, 32 k-points) on 16 vCPUs, summing to 41 min.", "Our DFT code, r²SCAN DFPT permittivity and Born charges with their ground state (16 atoms, 48 k-points, further k-points of its own for the field's response): 56 s on 16 vCPUs (Intel Xeon).", "phonopy, phonon spectrum and thermal properties from given force constants (16 atoms): 2 s on 4 vCPUs (AMD EPYC).", "phonopy, phonon density of states from given force constants (16 atoms): 1 s on 4 vCPUs (AMD EPYC).", "phonopy, phonon dispersion from given force constants (16 atoms): 1 s on 4 vCPUs (AMD EPYC).", "Together these used 11 vCPU-hours."]}}